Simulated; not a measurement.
{"formula": "Sc4C", "space_group": "P-3m1", "property": "magnetic moments under pressure", "method": {"name": "r²SCAN, from cells of slightly less and more volume with the shape and atoms relaxed, at 0 K", "program": "dft", "known_error": "In our tests of r²SCAN on three strongly magnetic metals, the net moment's fall with pressure was within 12% of the measured one in two of them, but three times too small in YFe₂, and in 29 crystals whose d ln m/d ln V was 1 or more, another meta-GGA found no magnetic order in half, and typically differed by a factor of two in the rest."}, "notes": ["The remaining notes are on the crystal's structure and ground state.", "r²SCAN can give a metal moments that are too large, or that the real one lacks, and can choose the wrong order."], "caution": "Some of these results are doubtful; see the notes after them.", "values": {"log_moment_slope_with_log_volume": 0.78, "hydrostatic_bulk_modulus_GPa": 63.0}, "structure": {"cell": {"a": 3.283, "c": 11.263}, "sites": [["Sc", "2d", "1/3", "2/3", 0.1095], ["Sc", "2d", "1/3", "2/3", 0.3867], ["C", "1a", 0, 0, 0]], "relaxed_in": "r²SCAN", "starting_structure": "a calculated one from the Alexandria database"}, "ground_state": {"method": "r²SCAN", "program": "dft", "energy_above_hull_meV_per_atom": 86, "magnetic_order": "ferromagnetic", "kind_of_order_is_decided_in_this_method": false}, "notes_on_the_results": {"notes": ["With 2% less and more volume (steps of 0.02 in ln V), and the shape and atoms relaxed, in the same magnetic order, the pressure changes by +1.31 and −1.21 GPa, which is a bulk modulus of 63.0 GPa. Each 1% of volume changes a by 0.30% and c by 0.41%.", "The integral of the spin density's size, which is 0.32 μB per atom, changes by −1.51% when squeezed and by +1.61% when stretched, so d ln m/d ln V is 0.78. The net moment changes by +0.005 and −0.004 μB per formula unit.", "In this method a strain lowers the structure's energy, so it is mechanically unstable, and these results are for it with its symmetry kept.", "The remaining notes are on the crystal's structure and ground state.", "The magnetic order is undecided, since the lowest states are too close to rank with confidence."]}, "run_times": {"this_property": ["r²SCAN relaxation in a fixed cell, 5 runs (5 atoms, 972 k-points, spin-polarised): from 14 s (2 steps) to 25 s (3 steps) on 16 vCPUs (AMD EPYC), summing to 93 s."]}}